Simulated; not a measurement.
{"formula": "BaY2O4", "space_group": "Fd-3m", "property": "refractive index and optical absorption", "method": {"name": "r²SCAN by independent particles, moved to HSE06's gap, without excitons, local fields, phonons or spin–orbit coupling", "program": "dft", "known_error": "In our tests on 54 crystals with direct gaps over 1.2 eV, it missed the refractive index measured below the gap by 3% on average, while Abbe numbers were about a quarter too high, and absorption near the edge was often only half the measured."}, "notes": ["The remaining notes are on the crystal's structure and ground state.", "The gap in r²SCAN is typically 20 to 30% too narrow, by our tests."], "caution": "The crystal's structure or ground state is in some doubt; see the notes after the results.", "values": {"refractive_index_at_long_wavelengths": 1.87, "electronic_permittivity": 3.5, "refractive_index_at_589_nm": 1.9, "abbe_number": 38, "onset_of_direct_absorption_at_1_per_μm_eV": 5.41, "onset_above_band_gap_eV": 0.6, "onset_of_direct_absorption_at_10_per_μm_eV": 5.7, "direct_absorption_at_589_nm_per_μm": 0, "efficiency_of_an_ideal_solar_cell_0.5_μm_thick_by_direct_absorption_percent": 0.0}, "structure": {"origin_choice": 2, "cell": {"a": 9.956}, "sites": [["Ba", "8a", 0.125, 0.125, 0.125], ["Y", "16d", 0.5, 0.5, 0.5], ["O", "32e", 0.2706, 0.2706, 0.2706]], "relaxed_in": "r²SCAN", "starting_structure": "a calculated one from the Open Quantum Materials Database"}, "ground_state": {"method": "r²SCAN", "program": "dft", "energy_above_hull_meV_per_atom": 31, "magnetic_order": "none"}, "notes_on_the_results": {"notes": ["Every transition is moved up by 0.96 eV, which makes the least direct gap 5.24 eV, as in HSE06. The band gap in HSE06 is 4.81 eV, and without phonons nothing is absorbed between the two.", "The transition across r²SCAN's least direct gap, at Γ, is weak: its Kane energy 2|p|²/m is 0.09 eV, as a mean over polarisations. That is summed over the 3 transitions within about 0.03 eV of the lowest. The first transition at that point whose mean Kane energy is 1 eV or more lies 0.17 eV higher.", "Up to 12 eV, the mean ε₂, smoothed, has peaks of 4.6 at 8.1 eV, 5.8 at 8.8 eV and 4.7 at 9.9 eV.", "The onsets share the error of HSE06's gap. In our tests on crystals other than halides to which it gave 4 to 6 eV, HSE06 missed 14 measured band gaps by 0.4 eV on average, nearly always too narrow, and 28 edges of absorption by as much, either way.", "The remaining notes are on the crystal's structure and ground state.", "The crystal lies 31 meV per atom above another structure of this formula, one from the Materials Project in space group Pnma."]}, "run_times": {"this_property": ["HSE06 single point with band energies (14 atoms, 3×3×3 k-mesh, bands at 3 k-points): 13 s on 16 vCPUs (AMD EPYC).", "r²SCAN single point with independent-particle optics, 2 runs (14 atoms, 4×4×4 k-mesh): 10 s (1 k-point for the optics, 58 empty bands) and 1.7 min (80 empty bands) on 4 vCPUs (AMD EPYC).", "Together these used 11 vCPU-minutes."]}}